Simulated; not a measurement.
{"formula": "Sc2PdCuIn4", "space_group": "Amm2", "property": "Bader charges", "method": {"name": "r²SCAN, with Bader's analysis of the density", "program": "our DFT code", "known_error": "In our tests on over 100 crystals, our DFT code's and VASP's mean charges of an element differed by 0.01 e in the median, and by about 0.3 e at most, in perchlorates, where our DFT code's match a calculation with all the electrons."}, "notes": ["Sites are numbered by element in the order of the structure's list, and are given only where an element's atoms differ by 0.05 e or more.", "A Bader charge is not an oxidation state: in a salt it's usually smaller, and in an alloy it also counts how the atoms share the space.", "Our own script averages the atoms' charges, and gives any maximum of the density on a bond between two like atoms of a non-metal or metalloid to those atoms.", "Electrons between the atoms, as in an electride, count as an atom's unless the density has a maximum there."], "values": {"mean_charges_e": {"Sc": 1.51, "Pd": -1.27, "Cu": -0.78, "In": -0.24}, "charges_of_unlike_sites_e": {"Sc1": 1.54, "Sc2": 1.49, "In1": -0.2, "In2": -0.29}, "mean_basin_volumes_Å3": {"Sc": 13.2, "Pd": 22.8, "Cu": 18.1, "In": 23.4}}, "structure": {"cell": {"a": 7.23, "b": 4.322, "c": 10.288}, "sites": [["Sc", "2a", 0, 0, 0], ["Sc", "2b", 0.5, 0, 0.1449], ["Pd", "2a", 0, 0, 0.2804], ["Cu", "2b", 0.5, 0, 0.8635], ["In", "4c", 0.2078, 0, 0.708], ["In", "4c", 0.3, 0, 0.436]], "relaxed_in": "r²SCAN", "starting_structure": "a calculated one from the Open Quantum Materials Database"}, "ground_state": {"method": "r²SCAN", "program": "our DFT code", "energy_above_hull_meV_per_atom": 43, "magnetic_order": "none"}, "run_times": {"this_property": ["Our DFT code, r²SCAN single point with Bader charges (8 atoms, 576 k-points): 62 s on 4 vCPUs (Intel Xeon)."]}}